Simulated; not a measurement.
{"formula": "Ir3Au2In8", "space_group": "Cmmm", "property": "Mössbauer parameters", "of": {"nucleus": "193Ir"}, "method": {"name": "r²SCAN", "program": "dft", "known_error": "These runs use's own PAW data, which differ from the ground state's."}, "notes": ["Spin–orbit coupling is left out, which can move the gradients at and beside Ir, Au and In. In our tests it moved some heavy elements' by next to nothing, and Bi's in Bi₂Se₃ by over half."], "caution": "Some of these results are doubtful; see the notes after them.", "structure": {"cell": {"a": 9.082, "b": 13.139, "c": 4.539}, "sites": [["Ir", "2a", 0, 0, 0], ["Ir", "4h", 0.2418, 0, 0.5], ["Au", "4i", 0, 0.2529, 0], ["In", "4j", 0, 0.1267, 0.5], ["In", "4j", 0, 0.3858, 0.5], ["In", "8p", 0.244, 0.3804, 0]], "relaxed_in": "r²SCAN", "starting_structure": "a calculated one from the Alexandria database"}, "values": {"sites": {"Ir1": {"isomer_shift_mm_per_s": -1.87, "quadrupole_splitting_mm_per_s": 1.53, "Vzz_1e21_V_per_m2": 9.92, "asymmetry": 0.14, "Vzz_axis": "along b"}, "Ir2": {"isomer_shift_mm_per_s": -0.68, "quadrupole_splitting_mm_per_s": 0.46, "Vzz_1e21_V_per_m2": 2.97, "asymmetry": 0.09, "Vzz_axis": "along b"}}, "mean_isomer_shift_mm_per_s": -1.08}, "ground_state": {"method": "r²SCAN", "program": "dft", "energy_above_hull_meV_per_atom": 29, "magnetic_order": "none"}, "notes_on_the_results": {"notes": ["The parameters are for atoms at rest. Velocities are for the γ ray of 73 keV. The splitting has the sign of eQVzz, for the ground level's tabulated quadrupole moment Q of +751 mb (Stone, IAEA, INDC(NDS)-0833, 2021). A site's number counts its element's sites in the structure's order.", "At Ir2, a coarser mesh of k-points changes the quadrupole splitting by 0.05 mm/s.", "By Löwdin's projections in the DFT code, Ir1's d orbitals hold 8.25 electrons, and dxy + dx²−y² − (dxz + dyz)/2 − dz² is −0.08, with z along the axis of Vzz; Ir2's d orbitals hold 8.28 electrons, and dxy + dx²−y² − (dxz + dyz)/2 − dz² is −0.06, with z along the axis of Vzz. These counts move charge from anions to cations, so they compare only between sites with like neighbours, and to about 0.03 electron. A positive imbalance makes Vzz more positive, but uneven p orbitals, which aren't counted, often outweigh it.", "The isomer shift is against Ir metal, from the density at the nucleus by a straight line that is fitted to the measured shifts of 7 sites. So few sites make the known error itself unsure, and five of them are complex ions, which we calculated in salts of our own choice."]}, "run_times": {"this_property": ["r²SCAN single point with electric field gradients (13 atoms, 686 k-points): 38 s on 4 vCPUs (Intel Xeon).", "r²SCAN single point with electric field gradients on a coarser k-mesh as a check (13 atoms, 336 k-points): 58 s on 4 vCPUs (Intel Xeon).", "r²SCAN single point (13 atoms, 336 k-points): 23 s on 16 vCPUs (Intel Xeon).", "Together these used 13 vCPU-minutes."]}}